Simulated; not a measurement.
{"formula": "Ca2MnRh4Sb3", "space_group": "P-4m2", "property": "orbital make-up of the electronic states", "method": {"name": "r²SCAN, with Löwdin's projections of the states", "program": "our DFT code", "known_error": "In our tests on 61 crystals, our DFT code and VASP agreed within 0.05 eV on a centre and 1 point on a share nine times in ten, but another choice of orbitals often changes a share by 10 to 60% of itself, and typically moves a centre by 0.1 eV, or by 0.3 for an early metal's d and 0.7 for a metal's p."}, "notes": ["Our DFT code projects the states on free atoms' orbitals, made orthogonal by Löwdin's method, and our own script averages over energy, so counts and shares are approximate.", "A shell's centre is the mean energy of the middle 80% of its filled states, over all its element's atoms, and its marks are the means around their 10% and 90% points. Its count includes its share of the bonds, so a formally empty shell has one too.", "Energies are from the Fermi level, and states are counted down to −12 eV, or −17 for Sb 5s and Sb 5p. A shell may have gaps between its marks, so its centre is a mean and needn't be a level. Weight in a distant band can pull a mark far out, and the centre too.", "Densities of states are of both spins, and are converged to about 5%, except beside narrow peaks and in dips. Those at the Fermi level are averaged over about 0.1 eV, so beside a steep edge they take in its tail.", "The rest of the states lies in shells that aren't named, such as most elements' outer s, or in no orbital, as between the atoms. Most metals' empty p shells aren't projected on, so their neighbours' counts and shares take in part of that weight.", "The empty d shell of Ca is projected on for the shares, and not for the counts.", "The d shell of Ca is wide enough to take in part of the neighbours' states, so its weight at the Fermi level can be too high.", "These states are calculated without spin–orbit coupling, which would split Sb 5p.", "The remaining notes are on the crystal's structure and ground state.", "r²SCAN can give a metal moments that are too large, or that the real one lacks, and can choose the wrong order."], "values": {"filled_shells": {"Mn 3d": {"electrons_per_atom": 5.5, "centre_eV": -3.11, "lower_mark_eV": -4.4, "upper_mark_eV": -1.4}, "Rh 4d": {"electrons_per_atom": 8.6, "centre_eV": -2.66, "lower_mark_eV": -4.6, "upper_mark_eV": -1.2}, "Sb 5s": {"electrons_per_atom": 1.6, "centre_eV": -10.35, "lower_mark_eV": -11.0, "upper_mark_eV": -6.0}, "Sb 5p": {"electrons_per_atom": 3.6, "centre_eV": -3.93, "lower_mark_eV": -5.5, "upper_mark_eV": -0.8}}, "states_at_the_fermi_level_per_eV_per_atom": 0.5, "mean_states_per_eV_per_atom_in_ranges_from_the_fermi_level": {"−1.5 to 0 eV": 0.57, "−0.3 to 0 eV": 0.5, "0 to 0.3 eV": 0.48, "0 to 1.5 eV": 0.51}, "shares_at_the_fermi_level_percent": {"Rh 4d": 42, "Sb 5p": 30, "Ca 3d": 13, "Mn 3d": 4, "Sb 5s": 2, "the rest": 9}, "states_at_the_fermi_level_per_eV_per_atom_of_its_element": {"Ca 3d": 0.33, "Mn 3d": 0.21, "Rh 4d": 0.52, "Sb 5s": 0.026, "Sb 5p": 0.5}}, "structure": {"cell": {"a": 4.319, "c": 10.887}, "sites": [["Ca", "2g", 0, 0.5, 0.2465], ["Mn", "1a", 0, 0, 0], ["Rh", "1c", 0.5, 0.5, 0.5], ["Rh", "1d", 0, 0, 0.5], ["Rh", "2g", 0, 0.5, 0.87], ["Sb", "1b", 0.5, 0.5, 0], ["Sb", "2g", 0, 0.5, 0.6358]], "relaxed_in": "r²SCAN", "starting_structure": "a calculated one from the Alexandria database"}, "ground_state": {"method": "r²SCAN", "program": "our DFT code", "energy_above_hull_meV_per_atom": 39, "magnetic_order": "antiferromagnetic"}, "notes_on_the_results": {"notes": ["Within 1.5 eV of the Fermi level the density of states, per eV and atom and averaged over about 0.1 eV, is highest (1.00) at the lower end of that range. Within 1.5 eV of the Fermi level it is lowest (0.34) at +1.25 eV."]}, "run_times": {"this_property": ["Our DFT code, r²SCAN single point with density of states, 2 runs (20 atoms, 6×6×6 k-mesh, 11×11×11 k-mesh for the density of states, spin-polarised): 5.1 to 6.3 min each on 16 vCPUs (AMD EPYC).", "Of these, the runs added for the analysis of the shells (methods run: r²SCAN) used 81 vCPU-minutes.", "Of these, the runs added for the analysis of the Fermi level (methods run: r²SCAN) used 1.7 vCPU-hours.", "A calculation may also rest on runs that weren't added for it."]}}